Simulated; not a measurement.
{"subject": "Segregation of Ru to the coincidence interface of Ir(111) with Si-terminated 3C-SiC(111)", "series": ["Guests at the coincidence interface of Ir(111) with Si-terminated 3C-SiC(111), in which the guest changes", "Ru at the interfaces of Ir (fcc), in which the other material or the faces that meet changes"], "method": "Plane-wave PAW r²SCAN, at a cutoff of 570 eV, with no spin–orbit coupling, zero-point energy or entropy. The periodic cell has 144 sites and one guest for every 0.77 nm² of the interface, 9.4 Å from its images. Its size is fixed, and its second interface, whose atoms are held, is 13.2 Å away across the Ir. The learned potential PET-MAD proposed forms at the interface from 19 starts. r²SCAN relaxed 5 of those forms, mostly the likeliest to be lowest. The perfect crystal, in a cell of 108 sites, was searched likewise. The starts had the guest both on sites and in holes, and an atom that it replaces goes to the perfect crystal. A guest beside a vacancy wasn't tried, and a large one may lie lower there. Nor was it tried on the sites of the SiC or inside that, where it may lie lower. Relaxations ran to 0.015 eV/Å, looser than the program's default, on 6 k-points with a Gaussian smearing of 0.25 eV. Each energy is a single point on 31 k-points, at a smearing of 0.15 eV, with a search for lower electronic states, extrapolated to no smearing. In those the program solves a few k-points and interpolates to the rest, which isn't its default, and the search's trials take a coarser mesh. The other cells' meshes are about as dense. The other methods are such single points on r²SCAN's lowest structures, scaled to their own volume of Ir: PBEsol (390 eV, lengths × 0.9959) and RPBE (390 eV, lengths × 1.011). Neighbours are an element's atoms up to 1.25 times as far as its nearest. A segregation energy is a form's energy less that of the guest's lowest form in the perfect crystal, so a negative one means that the interface binds it. Whether the guest would dissolve or precipitate isn't tested.", "known_errors": "In our tests on 6 cases at interfaces, twice the area moved the lowest segregation energy by 0.04 eV on average (8% of the mean size, and at most 0.11 eV), and the change in the work of separation by 0.07 eV on average (8% of the mean size, and at most 0.18 eV). Harder searches on other potentials found a form over 0.05 eV lower, in the bulk or at the interface, in none of 20 random cases, and on the faces in 4 of 20. None of those tests had a compound wire or SiO2. ", "lab_check": "Too few measurements could be compared to pass or fail our segregation energies at interfaces. Against the only one, a loosely measured enthalpy at Al's interface with Al₂O₃, r²SCAN bound the guest too weakly, by 57% of the measured size.", "clean_interface": {"method": "r²SCAN", "surface_cells_of_wire_and_partner": [4, 3], "angle_between_their_shortest_lattice_vectors_deg": 30.0, "wire_strain_percent": 0, "partner_principal_strains_percent": [1.9, 1.9], "wire_thickness_A": 13.2, "partner_thickness_A": 10.3, "wire_atoms_in_a_full_layer": 12, "wire_atoms_added_at_the_interface": 0, "wires_outer_layers": [{"atoms": 12, "spacing_from_the_partners_first_layer_A": 2.29}], "pairs_across_the_interface": {"Ir-C": {"shortest_A": 2.82}, "Ir-Si": {"shortest_A": 2.41, "within_3.02_A": {"pairs_per_nm2": 23.4, "mean_A": 2.69}}}, "work_of_separation_J_m2": 4.42, "work_of_parting_one_layer_within_the_wire_J_m2": 4.22, "found_by": "learned potentials' searches over translations and the number of the wire's atoms, with the lowest forms relaxed in r²SCAN. The orientation and termination were chosen, and the interface was kept sharp."}, "in_the_perfect_crystal": [{"form": "in place of Ir", "r²SCAN": {"site_without_the_guest": {"neighbours": "12 Ir at a mean 2.72 Å", "Voronoi_volume_A3": 14.2}, "guest_to_neighbours_A": {"Ir": [2.71, 2.71, 2.71, 2.71, 2.71, 2.71, 2.71, 2.71, 2.71, 2.71, 2.71, 2.71]}, "guest_Voronoi_volume_A3": 14.0, "largest_move_of_the_host_A": 0.01, "guest_Bader_charge_e": 0.38, "guest_Hirshfeld_moment_muB": 0.0}, "PBEsol": {"guest_Hirshfeld_moment_muB": 0.0}, "RPBE": {"guest_Hirshfeld_moment_muB": 0.0}}], "at_the_interface": [{"form": "in place of Ir, 3.4 Å from the plane (the tightest site)", "such_places_per_nm2": 11.72, "r²SCAN": {"site_without_the_guest": {"neighbours": "12 Ir at a mean 2.71 Å", "Voronoi_volume_A3": 14.2}, "guest_to_neighbours_A": {"Ir": [2.68, 2.68, 2.69, 2.69, 2.7, 2.71, 2.71, 2.71, 2.71, 2.72, 2.72, 2.73]}, "guest_Voronoi_volume_A3": 14.0, "largest_move_of_the_host_A": 0.02, "guest_Bader_charge_e": 0.4, "guest_Hirshfeld_moment_muB": 0.0, "segregation_energy_eV": 0.0}, "PBEsol": {"guest_Hirshfeld_moment_muB": 0.0}, "RPBE": {"guest_Hirshfeld_moment_muB": 0.0}}, {"form": "in place of Ir, 1.1 Å from the plane (the roomiest site)", "such_places_per_nm2": 3.91, "r²SCAN": {"site_without_the_guest": {"neighbours": "9 Ir at a mean 2.71 Å, 1 C at a mean 2.82 Å and 3 Si at a mean 2.97 Å", "Voronoi_volume_A3": 14.8}, "guest_to_neighbours_A": {"Ir": [2.66, 2.66, 2.66, 2.69, 2.69, 2.69, 2.77, 2.77, 2.77], "C": [2.77], "Si": [2.96, 2.96, 2.96]}, "guest_Voronoi_volume_A3": 14.7, "largest_move_of_the_host_A": 0.03, "guest_Bader_charge_e": 0.34, "guest_Hirshfeld_moment_muB": 0.0, "segregation_energy_eV": 0.05}}, {"form": "in place of Ir, 3.4 Å from the plane", "such_places_per_nm2": 3.91, "r²SCAN": {"site_without_the_guest": {"neighbours": "12 Ir at a mean 2.72 Å", "Voronoi_volume_A3": 14.2}, "guest_to_neighbours_A": {"Ir": [2.7, 2.7, 2.7, 2.7, 2.7, 2.7, 2.71, 2.71, 2.71, 2.71, 2.72, 2.72]}, "guest_Voronoi_volume_A3": 14.0, "largest_move_of_the_host_A": 0.02, "guest_Bader_charge_e": 0.38, "guest_Hirshfeld_moment_muB": 0.0, "segregation_energy_eV": 0.05}}, {"form": "in place of Ir, 1.1 Å from the plane", "such_places_per_nm2": 11.72, "r²SCAN": {"site_without_the_guest": {"neighbours": "1 Si at a mean 2.41 Å and 9 Ir at a mean 2.72 Å", "Voronoi_volume_A3": 14.8}, "guest_to_neighbours_A": {"Si": [2.47], "Ir": [2.63, 2.65, 2.67, 2.69, 2.71, 2.71, 2.72, 2.72, 2.76]}, "guest_Voronoi_volume_A3": 14.6, "largest_move_of_the_host_A": 0.04, "guest_Bader_charge_e": 0.09, "guest_Hirshfeld_moment_muB": 0.0, "segregation_energy_eV": 0.5}}], "lowest_form": {"segregation_energy_eV": {"r²SCAN": 0.0, "PBEsol": 0.0, "RPBE": 0.0}, "agreement": "In r²SCAN, PBEsol and RPBE the value is within 0.05 eV of zero."}, "cohesion": {"method": "The cell is parted between its two materials by 13 Å of vacuum, with a dipole correction, and relaxed. The change in the work of separation is the guest's energy on the faces less that in its lowest form at the interface (Rice and Wang's measure), so a positive one strengthens it and a negative one embrittles it. This is ideal brittle parting, with no plasticity, and it matters only as far as the guest gathers there. r²SCAN relaxed 4 of the potential's forms on the faces. The two materials stay joined at the cell's second interface.", "lab_check": "This sort missed its lab check, of the sign of a guest's effect on adhesion. With the guest in the lowest form that counted on either face, r²SCAN (in some cases r²SCAN+rVV10) had the right sign in 12 of 13 cases where it lowers a measured adhesion, and in 6 of 11 where it raises one (3 of 11 before we found values on oxides' faces unsound, and stopped counting them). With the guest kept on the wire's face those were 9 of 13 and 9 of 11. Most of the measurements are loose, and a bare face can be far more reactive than a real one.", "doubts": ["Some of these results are doubtful; see the notes after them."], "with_the_guest_on_the_face_of_the_wire": {"form": "in place of Ir, 2.2 Å beneath the outermost plane of the face of Ir", "r²SCAN": {"site_without_the_guest": {"neighbours": "12 Ir at a mean 2.71 Å", "Voronoi_volume_A3": 14.0}, "guest_to_neighbours_A": {"Ir": [2.65, 2.65, 2.66, 2.71, 2.71, 2.71, 2.71, 2.71, 2.71, 2.71, 2.71, 2.71]}, "guest_Voronoi_volume_A3": 13.8, "largest_move_of_the_host_A": 0.02, "guest_Bader_charge_e": 0.44, "guest_Hirshfeld_moment_muB": 0.0, "change_in_work_function_eV": -0.02, "segregation_energy_eV": -0.1}, "PBEsol": {"guest_Hirshfeld_moment_muB": 0.0}, "RPBE": {"guest_Hirshfeld_moment_muB": 0.0}, "change_in_work_of_separation_eV_per_guest": {"r²SCAN": -0.1, "PBEsol": -0.08, "RPBE": -0.09}}, "with_the_guest_on_the_face_of_the_other_material": {"form": "added, 1.5 Å beyond the outermost plane of the face of SiC", "r²SCAN": {"guest_to_neighbours_A": {"C": [2.26], "Si": [2.33, 2.33, 2.33]}, "largest_move_of_the_host_A": 0.17, "guest_Bader_charge_e": -0.78, "guest_Hirshfeld_moment_muB": 0.61, "change_in_work_function_eV": -0.62}, "PBEsol": {"guest_Hirshfeld_moment_muB": 0.6}, "RPBE": {"guest_Hirshfeld_moment_muB": 0.63}}, "notes_on_the_results": {"doubts": ["In r²SCAN, PBEsol and RPBE, on the faces, the cell without the guest is magnetic, and the guest can change its moments.", "The clean Ir parts more easily within itself, so this isn't where the joint would break, and its own atoms may also gain by staying on the other face."]}}, "structure": {"about": "The lowest form at the interface, relaxed in r²SCAN, in Å, from the guest outwards. The interface is normal to z.", "cell": [[8.156, 4.709, 0.0], [-8.156, 4.709, 0.0], [0.0, 0.0, 23.485]], "atoms": "Ru 0.00 0.00 0.00; Ir 0.00 1.55 2.19; Ir -1.33 -0.75 2.20; Ir -1.35 2.33 -0.01; Ir 1.35 2.33 -0.01; Ir 0.00 -1.57 -2.19; Ir 1.35 0.76 -2.22; Ir -2.71 -0.01 -0.02; Ir 2.71 -0.01 -0.02; Ir -1.36 0.78 -2.22; Ir -1.36 -2.36 0.00; Ir 1.36 -2.36 0.00; Ir 1.39 -0.84 2.20; Ir 2.66 1.56 2.21; Ir 0.01 3.13 -2.23; Ir -2.71 -1.58 -2.23; Ir -0.05 -3.15 2.21; Ir 2.73 -1.58 -2.23; Ir -2.77 1.56 2.21; Si -0.94 -0.07 4.49; Ir -1.33 3.87 2.21; Ir -2.72 3.13 -2.19; Ir 0.00 1.56 -4.42; Ir 2.72 3.13 -2.19; Ir -4.05 -0.84 2.21; Ir 0.00 4.70 -0.02; Ir 4.08 2.34 -0.01; Ir 4.07 0.78 -2.23; Ir -4.08 2.34 -0.01; Ir -4.08 0.76 -2.23; Ir 1.35 -3.93 -2.23; Ir 4.10 -0.75 2.21; Ir 1.36 -0.79 -4.45; Ir -1.36 -0.80 -4.45; Si 1.77 -1.52 4.49; Si 1.89 1.56 4.49; C 0.00 1.56 5.02; C 0.00 -1.58 5.20; Ir -5.43 0.00 -0.01; Ir 5.44 0.00 -0.01; Ir -2.72 1.55 -4.46; Ir 2.72 1.56 -4.46; Ir 0.00 -3.16 -4.46; Si -0.83 -3.15 4.49; Si -0.94 3.20 4.49; C -2.72 -0.01 5.20; C 2.72 -0.01 5.20; Si -3.55 1.56 4.49; Si -3.66 -1.51 4.49; Ir 5.44 1.56 2.19; Ir -5.44 1.56 2.20; Ir 1.35 3.91 -4.45; Ir -1.36 3.91 -4.45; Ir 4.07 -0.80 -4.45; Ir -4.08 -0.79 -4.45; Si 4.49 -0.08 4.49; Ir -0.01 0.00 -6.65; C 2.72 3.13 5.20; C -2.72 3.13 5.20; C 0.00 4.70 5.20; Ir -6.77 -0.75 2.21; Si 0.00 1.56 7.00; Ir 1.35 2.33 -6.65; Ir -1.35 2.34 -6.65; Ir 5.44 1.56 -4.42; Ir -5.44 1.56 -4.42; Ir 1.37 -2.37 -6.65; Ir -1.37 -2.38 -6.65; Ir 6.80 0.77 -2.23; Si 0.00 -1.58 7.05; Ir 2.72 -0.01 -6.71; Ir -2.72 -0.01 -6.71; C 5.44 1.56 5.02; C -5.44 1.56 5.02; Si 2.72 -0.01 7.06; Si -2.72 -0.01 7.06; C 0.90 0.00 7.65; Si -6.38 -0.08 4.49; C -1.80 1.56 7.65; C -1.81 -1.59 7.65; Ir -4.09 2.33 -6.65; Ir 4.09 2.34 -6.65; Si 2.72 3.13 7.05; Si -2.72 3.13 7.05; Ir 0.00 4.70 -6.71; C 0.90 3.12 7.65; C 0.91 -3.15 7.65; Si 0.00 4.70 7.06; Ir 5.43 0.00 -6.65; Ir -5.44 0.00 -6.65; C 3.63 1.56 7.65; C 3.62 -1.59 7.65; C -4.54 -0.01 7.65; Ir 0.00 -1.58 -8.82; Si 5.44 1.56 7.00; Si -5.44 1.56 7.00; Ir -1.37 0.75 -8.86; Ir 1.38 0.78 -8.86; Ir 2.71 -1.57 -8.86; Ir -0.01 3.14 -8.86; Ir -2.73 -1.57 -8.86; Si 0.90 -0.01 9.54; Ir 2.72 3.13 -8.82; Ir -2.72 3.13 -8.82; Ir -4.06 0.78 -8.86; Ir 4.07 0.75 -8.86; Ir -1.34 -3.93 -8.86; Si -1.81 1.56 9.54; Si -1.81 -1.59 9.54; C 6.34 -0.01 7.65; Si 0.90 3.12 9.54; Si 0.91 -3.15 9.54; C -0.91 0.00 10.16; Si 3.63 1.56 9.54; Si 3.62 -1.59 9.54; C 1.81 1.55 10.16; C 1.82 -1.58 10.16; Si -4.54 -0.01 9.54; C -0.90 3.13 10.16; C -0.91 -3.16 10.16; C -3.63 1.55 10.16; C -3.62 -1.58 10.16; C 0.00 1.56 -10.79; C 0.00 -1.58 -10.91; C 4.52 0.00 10.16; C 2.72 -0.01 -10.82; C -2.72 -0.01 -10.82; Ir -6.80 0.75 -8.86; Si 6.34 -0.01 9.54; Si -0.90 -0.02 -11.42; C 2.72 3.13 -10.91; C -2.72 3.13 -10.91; Si 1.80 -1.58 -11.42; Si 1.82 1.57 -11.42; C 0.00 4.70 -10.82; Si -0.92 3.13 -11.42; Si -0.90 -3.14 -11.42; C -6.35 0.00 10.16; Si -3.62 1.57 -11.42; Si -3.64 -1.58 -11.42; C 5.44 1.56 -10.79; C -5.44 1.56 -10.79; Si 4.54 -0.02 -11.42; Si -6.34 -0.02 -11.42"}, "run_times": ["relaxations with the learned potential PET-MAD, which propose the guest's sites, 3 runs (108 to 144 atoms): 158 to 188 s each on 16 vCPUs (AMD EPYC, Intel Xeon).", "r²SCAN relaxation, 11 runs (108 to 144 atoms): 135 to 647 s each on 8 vCPUs (AMD EPYC, AMD EPYC 9755, Intel Xeon).", "r²SCAN single point, with a search for lower electronic states, in the DFT code, 5 runs (108 to 144 atoms): 302 to 1,339 s each on 16 vCPUs (AMD EPYC, Intel Xeon, Intel Xeon 6975P-C).", "r²SCAN single point, with a search for lower electronic states, in the DFT code, 3 runs (108 to 144 atoms): 50 to 105 s each on one H200.", "PBEsol stresses of the perfect crystal, for its lattice, in the DFT code (1 atoms): 5 s on 16 vCPUs (AMD EPYC).", "PBEsol single point, with a search for lower electronic states, in the DFT code, 2 runs (108 to 144 atoms): 288 to 342 s each on 16 vCPUs (Intel Xeon).", "PBEsol single point, with a search for lower electronic states, in the DFT code, 3 runs (108 to 144 atoms): 19 to 70 s each on one H200.", "RPBE stresses of the perfect crystal, for its lattice, in the DFT code (1 atoms): 5 s on 16 vCPUs (AMD EPYC).", "RPBE single point, with a search for lower electronic states, in the DFT code, 2 runs (108 to 144 atoms): 286 to 424 s each on 16 vCPUs (AMD EPYC, AMD EPYC 9755).", "RPBE single point, with a search for lower electronic states, in the DFT code, 3 runs (108 to 144 atoms): 21 to 59 s each on one H200.", "r²SCAN relaxation, 6 runs (144 to 145 atoms): 884 to 2,787 s each on 16 vCPUs (AMD EPYC, Intel Xeon, Intel Xeon 6975P-C).", "r²SCAN single point, with a search for lower electronic states, in the DFT code, 2 runs (144 to 145 atoms): 121 to 172 s each on one H100.", "PBEsol single point, with a search for lower electronic states, in the DFT code, 2 runs (144 to 145 atoms): 61 to 103 s each on one H100.", "RPBE single point, with a search for lower electronic states, in the DFT code, 2 runs (144 to 145 atoms): 53 to 61 s each on one H100."]}